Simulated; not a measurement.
{"series": "Guests on Zr's site in PbZrO3 (Pbam)", "what_changes": "the guest", "about": "These values are gathered from the members' own records, and the series may have further members that aren't given here. A pair of members is compared in the methods that have both. The methods disagree on it if two put it in opposite orders, each by more than any stated margin, and it's otherwise too close to tell if one is within that margin. Signs are counted likewise. A percentage is null where the mean size is within the margin. Agreement between methods doesn't show that they're right.", "quantities": [{"quantity": "the donor level, at which it stops being positive, in eV below the conduction-band bottom", "methods_and_checks": ["Each member is one guest atom in a supercell at one k-point, corrected for the cell's size, and usually by a larger cell in r²SCAN, which in narrow gaps has four. With VASP its structures were searched for in PBEsol and relaxed in r²SCAN, with rVV10 where that is named. The hybrids HSE06 and DD-RSH-CAM, in our DFT code, start mainly from those and from each other's, and r²SCAN's levels are set against HSE06's band edges, so the three aren't independent. Spin–orbit coupling is left out. Where an element has several sites, members may be on different ones. A value that isn't settled is left out, and the members' own records have further doubts. On 104 measured levels r²SCAN was 14% of the gap off on average, which passed our mark. It missed on 3d metals on a site and in Ge. On 105 measured levels HSE06 was 13% of the gap off on average, which passed our mark. It missed on 3d metals on a site, on interstitials and in Ge. On 98 measured levels DD-RSH-CAM was 16% of the gap off on average, which passed our mark. It missed on 3d metals on a site, on interstitials, in Ge, on single acceptors, on interstitial hydrogen and on 3d metals. The tests of the method as it's run here weren't blind: the calculation, and our rules for which values count, were refined after results on those cases had been seen, though nothing was fitted to them. In earlier blind tests against measurement, all three passed our mark on hydrogen and missed it on single donors, and r²SCAN passed it on 3d metals and missed it on single acceptors. A level in the gap is never negative, so the tally of signs says nothing here."], "members": [{"member": "Be", "note": "None is counted, though there may be one, in r²SCAN and HSE06. It isn't settled in DD-RSH-CAM. The host is probably unstable at 0 K."}, {"member": "B", "note": "It is (+1/−1) in r²SCAN and HSE06. It isn't settled in DD-RSH-CAM. The host is probably unstable at 0 K.", "r²SCAN": 3.12, "HSE06": 3.25}, {"member": "C", "note": "It is (+2/0) in r²SCAN and HSE06. It isn't settled in DD-RSH-CAM. The host is probably unstable at 0 K.", "r²SCAN": 2.97, "HSE06": 3.15}, {"member": "Mg", "note": "None is counted, though there may be one, in HSE06. It isn't settled in r²SCAN and DD-RSH-CAM. The host is probably unstable at 0 K."}, {"member": "P", "note": "It is (+1/−1) in r²SCAN and HSE06. It isn't settled in DD-RSH-CAM. The host is probably unstable at 0 K.", "r²SCAN": 0.66, "HSE06": 0.64}, {"member": "Ca", "note": "None is counted, though there may be one, in HSE06 and DD-RSH-CAM. It isn't settled in r²SCAN. The host is probably unstable at 0 K."}, {"member": "Cr", "note": "It isn't settled in DD-RSH-CAM. The host is probably unstable at 0 K.", "r²SCAN": 2.81, "HSE06": 3.23}, {"member": "Mn", "note": "It is (+3/0) in r²SCAN and HSE06. It isn't settled in DD-RSH-CAM. The host is probably unstable at 0 K. It has no larger supercell.", "r²SCAN": 3.48, "HSE06": 3.59}, {"member": "Fe", "note": "It is (+3/−1) in HSE06. It isn't settled in DD-RSH-CAM. The host is probably unstable at 0 K.", "r²SCAN": 3.18, "HSE06": 3.66}, {"member": "Co", "note": "It isn't settled in HSE06 and DD-RSH-CAM. The host is probably unstable at 0 K.", "r²SCAN": 3.24}, {"member": "Ge", "note": "It is (+4/0) in r²SCAN. It is (+3/0) in HSE06. It isn't settled in DD-RSH-CAM. The host is probably unstable at 0 K.", "r²SCAN": 3.41, "HSE06": 3.45}, {"member": "Sr", "note": "None is counted, though there may be one, in each method. The host is probably unstable at 0 K."}, {"member": "Mo", "note": "It isn't settled in DD-RSH-CAM. The host is probably unstable at 0 K.", "r²SCAN": 1.3, "HSE06": 1.49}, {"member": "Ru", "note": "It isn't settled in DD-RSH-CAM. The host is probably unstable at 0 K.", "r²SCAN": 2.12, "HSE06": 2.52}, {"member": "Ag", "note": "It isn't settled in DD-RSH-CAM. The host is probably unstable at 0 K.", "r²SCAN": 3.44, "HSE06": 3.84}, {"member": "Cd", "note": "None is counted, though there may be one, in HSE06 and DD-RSH-CAM. It isn't settled in r²SCAN. The host is probably unstable at 0 K."}, {"member": "Au", "note": "It is (+1/−1) in r²SCAN and HSE06. It isn't settled in DD-RSH-CAM. The host is probably unstable at 0 K.", "r²SCAN": 2.65, "HSE06": 2.93}, {"member": "Bi", "note": "It is (+1/−1) in r²SCAN and HSE06. It isn't settled in DD-RSH-CAM. The host is probably unstable at 0 K.", "r²SCAN": 2.44, "HSE06": 2.48}], "agreement": {"margin": 0.05, "HSE06 against r²SCAN": {"on_each_member's_sign": {"agree": 12, "disagree": 0}, "on_each_pair's_order": {"agree": 59, "disagree": 3, "too_close_to_tell": 4}, "mean_difference": 0.221, "mean_absolute_difference_as_percent_of_the_mean_size": 8.5, "mean_absolute_difference_in_changes_between_members_as_percent_of_their_mean_size": 20.7}}}, {"quantity": "the acceptor level, at which it turns negative, in eV above the valence-band top", "methods_and_checks": ["Each member is one guest atom in a supercell at one k-point, corrected for the cell's size, and usually by a larger cell in r²SCAN, which in narrow gaps has four. With VASP its structures were searched for in PBEsol and relaxed in r²SCAN, with rVV10 where that is named. The hybrids HSE06 and DD-RSH-CAM, in our DFT code, start mainly from those and from each other's, and r²SCAN's levels are set against HSE06's band edges, so the three aren't independent. Spin–orbit coupling is left out. Where an element has several sites, members may be on different ones. A value that isn't settled is left out, and the members' own records have further doubts. On 104 measured levels r²SCAN was 14% of the gap off on average, which passed our mark. It missed on 3d metals on a site and in Ge. On 105 measured levels HSE06 was 13% of the gap off on average, which passed our mark. It missed on 3d metals on a site, on interstitials and in Ge. On 98 measured levels DD-RSH-CAM was 16% of the gap off on average, which passed our mark. It missed on 3d metals on a site, on interstitials, in Ge, on single acceptors, on interstitial hydrogen and on 3d metals. The tests of the method as it's run here weren't blind: the calculation, and our rules for which values count, were refined after results on those cases had been seen, though nothing was fitted to them. In earlier blind tests against measurement, all three passed our mark on hydrogen and missed it on single donors, and r²SCAN passed it on 3d metals and missed it on single acceptors. A level in the gap is never negative, so the tally of signs says nothing here."], "members": [{"member": "Be", "note": "It is (0/−2) in r²SCAN and HSE06. It isn't settled in DD-RSH-CAM. The host is probably unstable at 0 K.", "r²SCAN": 0.68, "HSE06": 0.6}, {"member": "B", "note": "It is (+1/−1) in r²SCAN and HSE06. It isn't settled in DD-RSH-CAM. The host is probably unstable at 0 K.", "r²SCAN": 0.73, "HSE06": 0.68}, {"member": "Mg", "note": "It is (0/−2) in HSE06. It isn't settled in r²SCAN and DD-RSH-CAM. The host is probably unstable at 0 K.", "HSE06": 0.49}, {"member": "P", "note": "It is (+1/−1) in r²SCAN and HSE06. It isn't settled in DD-RSH-CAM. The host is probably unstable at 0 K.", "r²SCAN": 3.19, "HSE06": 3.29}, {"member": "Ca", "note": "It is (0/−2) in HSE06 and DD-RSH-CAM. It isn't settled in r²SCAN. The host is probably unstable at 0 K.", "HSE06": 0.68, "DD-RSH-CAM": 0.96}, {"member": "Cr", "note": "It isn't settled in DD-RSH-CAM. The host is probably unstable at 0 K.", "r²SCAN": 1.22, "HSE06": 0.85}, {"member": "Mn", "note": "It isn't settled in DD-RSH-CAM. The host is probably unstable at 0 K. It has no larger supercell.", "r²SCAN": 1.82, "HSE06": 1.19}, {"member": "Fe", "note": "It is (+3/−1) in HSE06. It isn't settled in DD-RSH-CAM. The host is probably unstable at 0 K.", "r²SCAN": 0.84, "HSE06": 0.27}, {"member": "Co", "note": "It isn't settled in HSE06 and DD-RSH-CAM. The host is probably unstable at 0 K.", "r²SCAN": 0.78}, {"member": "Ge", "note": "It is (0/−2) in r²SCAN and HSE06. It isn't settled in DD-RSH-CAM. The host is probably unstable at 0 K.", "r²SCAN": 3.26, "HSE06": 3.22}, {"member": "Sr", "note": "It is (0/−2) in each method. The host is probably unstable at 0 K.", "r²SCAN": 0.81, "HSE06": 0.78, "DD-RSH-CAM": 1.07}, {"member": "Mo", "note": "It isn't settled in DD-RSH-CAM. The host is probably unstable at 0 K.", "r²SCAN": 2.73, "HSE06": 2.62}, {"member": "Ru", "note": "It isn't settled in DD-RSH-CAM. The host is probably unstable at 0 K.", "r²SCAN": 2.29, "HSE06": 2.12}, {"member": "Ag", "note": "It isn't settled in DD-RSH-CAM. The host is probably unstable at 0 K.", "r²SCAN": 0.7, "HSE06": 0.29}, {"member": "Cd", "note": "It is (0/−2) in HSE06 and DD-RSH-CAM. It isn't settled in r²SCAN. The host is probably unstable at 0 K.", "HSE06": 0.66, "DD-RSH-CAM": 0.94}, {"member": "Au", "note": "It is (+1/−1) in r²SCAN and HSE06. It isn't settled in DD-RSH-CAM. The host is probably unstable at 0 K.", "r²SCAN": 1.21, "HSE06": 1.0}, {"member": "Bi", "note": "It is (+1/−1) in r²SCAN and HSE06. It isn't settled in DD-RSH-CAM. The host is probably unstable at 0 K.", "r²SCAN": 1.42, "HSE06": 1.44}], "agreement": {"margin": 0.05, "all methods": {"on_each_member's_sign": {"agree": 15, "disagree": 0}, "on_each_pair's_order": {"agree": 70, "disagree": 4, "too_close_to_tell": 7}}, "r²SCAN against HSE06": {"on_each_member's_sign": {"agree": 13, "disagree": 0}, "on_each_pair's_order": {"agree": 68, "disagree": 4, "too_close_to_tell": 6}, "mean_difference": 0.196, "mean_absolute_difference_as_percent_of_the_mean_size": 15.2, "mean_absolute_difference_in_changes_between_members_as_percent_of_their_mean_size": 21.9}, "DD-RSH-CAM against HSE06": {"on_each_member's_sign": {"agree": 3, "disagree": 0}, "on_each_pair's_order": {"agree": 2, "disagree": 0, "too_close_to_tell": 1}, "mean_difference": 0.283, "mean_absolute_difference_as_percent_of_the_mean_size": 40.1, "mean_absolute_difference_in_changes_between_members_as_percent_of_their_mean_size": 8.3}}}, {"quantity": "formation energy from the elements at 0 K, with the Fermi level in mid-gap, in eV", "methods_and_checks": ["The guest comes from its element at 0 K, and any atom that it replaces returns to its own, so no compound limits their chemical potentials. The Fermi level is in the middle of HSE06's gap, and each method has its own lowest charge there. The elements have r²SCAN's structures and magnetic orders in each method, but for weak moments and moves worth under 0.05 eV, and any change that r²SCAN found in a larger supercell is added in each. Unless it's noted otherwise, the r²SCAN and rev-vdW-DF2 values are VASP's, shifted by our DFT code's difference from it on single points in r²SCAN. The HSE06 value comes from the same code and supercells as its levels, with no dispersion forces. The rev-vdW-DF2 value comes from single points in VASP on r²SCAN's structures and spins, at each charge within 0.5 eV of the lowest in r²SCAN. HSE06's and rev-vdW-DF2's formation energies haven't been checked against measurements."], "members": [{"member": "Be", "note": "HSE06's value rests on elemental Zr, and a hybrid is poorly suited to a metal with partly filled d bands. The host is probably unstable at 0 K.", "r²SCAN": 5.01, "HSE06": 4.84, "rev-vdW-DF2": 4.65}, {"member": "B", "note": "HSE06's value rests on elemental Zr, and a hybrid is poorly suited to a metal with partly filled d bands. The host is probably unstable at 0 K.", "r²SCAN": 5.03, "HSE06": 4.73, "rev-vdW-DF2": 4.83}, {"member": "C", "note": "HSE06's value rests on elemental Zr, and a hybrid is poorly suited to a metal with partly filled d bands. The shift of VASP's values is 0.25 eV downwards. The host is probably unstable at 0 K.", "r²SCAN": 8.55, "HSE06": 7.98, "rev-vdW-DF2": 8.42}, {"member": "Na", "note": "HSE06's value rests on elemental Zr, and a hybrid is poorly suited to a metal with partly filled d bands. The host is probably unstable at 0 K.", "r²SCAN": 6.47, "HSE06": 6.46, "rev-vdW-DF2": 6.09}, {"member": "Mg", "note": "HSE06's value rests on elemental Zr, and a hybrid is poorly suited to a metal with partly filled d bands. The host is probably unstable at 0 K.", "r²SCAN": 3.81, "HSE06": 3.89, "rev-vdW-DF2": 3.42}, {"member": "P", "note": "HSE06's value rests on elemental Zr, and a hybrid is poorly suited to a metal with partly filled d bands. The host is probably unstable at 0 K.", "r²SCAN": 4.71, "HSE06": 4.25, "rev-vdW-DF2": 5.04}, {"member": "K", "note": "HSE06's value rests on elemental Zr, and a hybrid is poorly suited to a metal with partly filled d bands. The host is probably unstable at 0 K.", "r²SCAN": 7.6, "HSE06": 7.64, "rev-vdW-DF2": 7.01}, {"member": "Ca", "note": "HSE06's value rests on elemental Zr, and a hybrid is poorly suited to a metal with partly filled d bands. The host is probably unstable at 0 K.", "r²SCAN": 3.17, "HSE06": 3.27, "rev-vdW-DF2": 2.76}, {"member": "Sc", "note": "HSE06's value rests on elemental Sc and Zr, and a hybrid is poorly suited to a metal with partly filled d bands. The host is probably unstable at 0 K.", "r²SCAN": 0.74, "HSE06": 0.65, "rev-vdW-DF2": 0.55}, {"member": "Cr", "note": "HSE06's value rests on elemental Cr and Zr, and a hybrid is poorly suited to a magnetic metal. The host is probably unstable at 0 K.", "r²SCAN": 4.56, "HSE06": 4.43, "rev-vdW-DF2": 4.84}, {"member": "Mn", "note": "The charge in mid-gap is −1 in r²SCAN, −1 in HSE06, 0 in rev-vdW-DF2. HSE06's value rests on elemental Mn and Zr, and a hybrid is poorly suited to a magnetic metal. The host is probably unstable at 0 K. It has no larger supercell.", "r²SCAN": 5.4, "HSE06": 5.12, "rev-vdW-DF2": 5.53}, {"member": "Fe", "note": "HSE06's value rests on elemental Fe and Zr, and a hybrid is poorly suited to a magnetic metal. The host is probably unstable at 0 K.", "r²SCAN": 6.49, "HSE06": 5.88, "rev-vdW-DF2": 6.76}, {"member": "Co", "note": "The host is probably unstable at 0 K.", "r²SCAN": 7.67, "rev-vdW-DF2": 8.12}, {"member": "Ga", "note": "HSE06's value rests on elemental Zr, and a hybrid is poorly suited to a metal with partly filled d bands. The host is probably unstable at 0 K.", "r²SCAN": 5.52, "HSE06": 5.53, "rev-vdW-DF2": 5.26}, {"member": "Ge", "note": "HSE06's value rests on elemental Zr, and a hybrid is poorly suited to a metal with partly filled d bands. The host is probably unstable at 0 K.", "r²SCAN": 6.18, "HSE06": 6.12, "rev-vdW-DF2": 5.88}, {"member": "Sr", "note": "HSE06's value rests on elemental Zr, and a hybrid is poorly suited to a metal with partly filled d bands. The host is probably unstable at 0 K.", "r²SCAN": 4.06, "HSE06": 4.11, "rev-vdW-DF2": 3.66}, {"member": "Y", "note": "HSE06's value rests on elemental Y and Zr, and a hybrid is poorly suited to a metal with partly filled d bands. The host is probably unstable at 0 K.", "r²SCAN": 0.88, "HSE06": 0.82, "rev-vdW-DF2": 0.72}, {"member": "Mo", "note": "HSE06's value rests on elemental Mo and Zr, and a hybrid is poorly suited to a metal with partly filled d bands. The host is probably unstable at 0 K.", "r²SCAN": 4.46, "HSE06": 4.83, "rev-vdW-DF2": 4.3}, {"member": "Ru", "note": "HSE06's value rests on elemental Ru and Zr, and a hybrid is poorly suited to a metal with partly filled d bands. The host is probably unstable at 0 K.", "r²SCAN": 8.1, "HSE06": 7.94, "rev-vdW-DF2": 8.05}, {"member": "Ag", "note": "HSE06's value rests on elemental Zr, and a hybrid is poorly suited to a metal with partly filled d bands. The host is probably unstable at 0 K.", "r²SCAN": 9.69, "HSE06": 9.56, "rev-vdW-DF2": 9.19}, {"member": "Cd", "note": "HSE06's value rests on elemental Zr, and a hybrid is poorly suited to a metal with partly filled d bands. The host is probably unstable at 0 K.", "r²SCAN": 7.32, "HSE06": 7.43, "rev-vdW-DF2": 7.08}, {"member": "Gd", "note": "HSE06's value rests on elemental Zr, and a hybrid is poorly suited to a metal with partly filled d bands. The shift of VASP's values is 0.26 eV upwards. The 4f electrons of Gd are held in the core, in the metal too, which may move all these values alike by some tenths of an eV. The host is probably unstable at 0 K. Its 4f electrons are held in the core.", "r²SCAN": 1.35, "HSE06": 1.35, "rev-vdW-DF2": 1.28}, {"member": "Er", "note": "HSE06's value rests on elemental Zr, and a hybrid is poorly suited to a metal with partly filled d bands. The shift of VASP's values is 0.35 eV upwards. The 4f electrons of Er are held in the core, in the metal too, which may move all these values alike by some tenths of an eV. The host is probably unstable at 0 K. Its 4f electrons are held in the core.", "r²SCAN": 0.98, "HSE06": 1.04, "rev-vdW-DF2": 0.91}, {"member": "Ta", "note": "HSE06's value rests on elemental Ta and Zr, and a hybrid is poorly suited to a metal with partly filled d bands. The host is probably unstable at 0 K.", "r²SCAN": 0.73, "HSE06": 0.79, "rev-vdW-DF2": 0.78}, {"member": "Bi", "note": "HSE06's value rests on elemental Zr, and a hybrid is poorly suited to a metal with partly filled d bands. The host is probably unstable at 0 K.", "r²SCAN": 7.89, "HSE06": 7.99, "rev-vdW-DF2": 7.32}], "agreement": {"margin": 0.1, "all methods": {"on_each_member's_sign": {"agree": 25, "disagree": 0}, "on_each_pair's_order": {"agree": 277, "disagree": 11, "too_close_to_tell": 12}}, "rev-vdW-DF2 against r²SCAN": {"on_each_member's_sign": {"agree": 25, "disagree": 0}, "on_each_pair's_order": {"agree": 285, "disagree": 5, "too_close_to_tell": 10}, "mean_difference": -0.157, "mean_absolute_difference_as_percent_of_the_mean_size": 5.5, "mean_absolute_difference_in_changes_between_members_as_percent_of_their_mean_size": 10.6}, "HSE06 against r²SCAN": {"on_each_member's_sign": {"agree": 24, "disagree": 0}, "on_each_pair's_order": {"agree": 262, "disagree": 3, "too_close_to_tell": 11}, "mean_difference": -0.0854, "mean_absolute_difference_as_percent_of_the_mean_size": 3.4, "mean_absolute_difference_in_changes_between_members_as_percent_of_their_mean_size": 8.1}}}, {"quantity": "its charge with the Fermi level in mid-gap", "methods_and_checks": ["Each member is one guest atom in a supercell at one k-point, corrected for the cell's size, and usually by a larger cell in r²SCAN, which in narrow gaps has four. With VASP its structures were searched for in PBEsol and relaxed in r²SCAN, with rVV10 where that is named. The hybrids HSE06 and DD-RSH-CAM, in our DFT code, start mainly from those and from each other's, and r²SCAN's levels are set against HSE06's band edges, so the three aren't independent. Spin–orbit coupling is left out. Where an element has several sites, members may be on different ones. A value that isn't settled is left out, and the members' own records have further doubts. On 104 measured levels r²SCAN was 14% of the gap off on average, which passed our mark. It missed on 3d metals on a site and in Ge. On 105 measured levels HSE06 was 13% of the gap off on average, which passed our mark. It missed on 3d metals on a site, on interstitials and in Ge. On 98 measured levels DD-RSH-CAM was 16% of the gap off on average, which passed our mark. It missed on 3d metals on a site, on interstitials, in Ge, on single acceptors, on interstitial hydrogen and on 3d metals. The tests of the method as it's run here weren't blind: the calculation, and our rules for which values count, were refined after results on those cases had been seen, though nothing was fitted to them. In earlier blind tests against measurement, all three passed our mark on hydrogen and missed it on single donors, and r²SCAN passed it on 3d metals and missed it on single acceptors. In the tallies, a charge of 0 or two equal charges count as too close to tell."], "members": [{"member": "Be", "note": "The host is probably unstable at 0 K.", "r²SCAN": -2.0, "HSE06": -2.0}, {"member": "B", "note": "The host is probably unstable at 0 K.", "r²SCAN": -1.0, "HSE06": -1.0}, {"member": "C", "note": "The host is probably unstable at 0 K.", "r²SCAN": 0.0, "HSE06": 0.0}, {"member": "Na", "note": "The host is probably unstable at 0 K.", "r²SCAN": -3.0, "HSE06": -3.0}, {"member": "Mg", "note": "The host is probably unstable at 0 K.", "r²SCAN": -2.0, "HSE06": -2.0}, {"member": "P", "note": "The host is probably unstable at 0 K.", "r²SCAN": 1.0, "HSE06": 1.0}, {"member": "K", "note": "The host is probably unstable at 0 K.", "r²SCAN": -3.0, "HSE06": -3.0}, {"member": "Ca", "note": "The host is probably unstable at 0 K.", "r²SCAN": -2.0, "HSE06": -2.0, "DD-RSH-CAM": -2.0}, {"member": "Sc", "note": "The host is probably unstable at 0 K.", "r²SCAN": -1.0, "HSE06": -1.0}, {"member": "Cr", "note": "The host is probably unstable at 0 K.", "r²SCAN": -1.0, "HSE06": -1.0}, {"member": "Mn", "note": "The host is probably unstable at 0 K. It has no larger supercell.", "r²SCAN": -1.0, "HSE06": -1.0}, {"member": "Fe", "note": "The host is probably unstable at 0 K.", "r²SCAN": -1.0, "HSE06": -1.0}, {"member": "Co", "note": "The host is probably unstable at 0 K.", "r²SCAN": -2.0}, {"member": "Ga", "note": "The host is probably unstable at 0 K.", "r²SCAN": -1.0, "HSE06": -1.0}, {"member": "Ge", "note": "The host is probably unstable at 0 K.", "r²SCAN": 0.0, "HSE06": 0.0}, {"member": "Sr", "note": "The host is probably unstable at 0 K.", "r²SCAN": -2.0, "HSE06": -2.0, "DD-RSH-CAM": -2.0}, {"member": "Y", "note": "The host is probably unstable at 0 K.", "r²SCAN": -1.0, "HSE06": -1.0, "DD-RSH-CAM": -1.0}, {"member": "Mo", "note": "The host is probably unstable at 0 K.", "r²SCAN": 2.0, "HSE06": 2.0}, {"member": "Ru", "note": "The host is probably unstable at 0 K.", "r²SCAN": 0.0, "HSE06": 0.0}, {"member": "Ag", "note": "The host is probably unstable at 0 K.", "r²SCAN": -3.0, "HSE06": -3.0}, {"member": "Cd", "note": "The host is probably unstable at 0 K.", "r²SCAN": -2.0, "HSE06": -2.0, "DD-RSH-CAM": -2.0}, {"member": "Gd", "note": "The host is probably unstable at 0 K. Its 4f electrons are held in the core.", "r²SCAN": -1.0, "HSE06": -1.0, "DD-RSH-CAM": -1.0}, {"member": "Er", "note": "The host is probably unstable at 0 K. Its 4f electrons are held in the core.", "r²SCAN": -1.0, "HSE06": -1.0, "DD-RSH-CAM": -1.0}, {"member": "Ta", "note": "The host is probably unstable at 0 K.", "r²SCAN": 1.0, "HSE06": 1.0}, {"member": "Bi", "note": "The host is probably unstable at 0 K.", "r²SCAN": -1.0, "HSE06": -1.0}], "agreement": {"all methods": {"on_each_member's_sign": {"agree": 21, "disagree": 0, "too_close_to_tell": 3}, "on_each_pair's_order": {"agree": 214, "disagree": 0, "too_close_to_tell": 62}}, "HSE06 against r²SCAN": {"on_each_member's_sign": {"agree": 21, "disagree": 0, "too_close_to_tell": 3}, "on_each_pair's_order": {"agree": 214, "disagree": 0, "too_close_to_tell": 62}, "mean_difference": 0.0, "mean_absolute_difference_as_percent_of_the_mean_size": 0.0, "mean_absolute_difference_in_changes_between_members_as_percent_of_their_mean_size": 0.0}, "DD-RSH-CAM against r²SCAN": {"on_each_member's_sign": {"agree": 6, "disagree": 0}, "on_each_pair's_order": {"agree": 9, "disagree": 0, "too_close_to_tell": 6}, "mean_difference": 0.0, "mean_absolute_difference_as_percent_of_the_mean_size": 0.0, "mean_absolute_difference_in_changes_between_members_as_percent_of_their_mean_size": 0.0}}}, {"quantity": "the distance from the guest to its nearest atom at that charge, in Å", "methods_and_checks": ["It is VASP's, in the first supercell, after a search in PBEsol, and wasn't checked against measurement. Each functional relaxes from the last one's structure, and stops once it's predicted to gain under 8 meV more (16 in r²SCAN, after its first step), so distances may be a few hundredths of an Å off its own minimum, or still the last one's."], "members": [{"member": "Be", "note": "The host is probably unstable at 0 K.", "r²SCAN": 1.59}, {"member": "B", "note": "The host is probably unstable at 0 K.", "r²SCAN": 1.39}, {"member": "C", "note": "The host is probably unstable at 0 K.", "r²SCAN": 1.29}, {"member": "Na", "note": "The host is probably unstable at 0 K.", "r²SCAN": 2.21}, {"member": "Mg", "note": "The host is probably unstable at 0 K.", "r²SCAN": 2.08}, {"member": "P", "note": "The host is probably unstable at 0 K.", "r²SCAN": 1.54}, {"member": "K", "note": "The host is probably unstable at 0 K.", "r²SCAN": 2.39}, {"member": "Ca", "note": "The host is probably unstable at 0 K.", "r²SCAN": 2.23}, {"member": "Sc", "note": "The host is probably unstable at 0 K.", "r²SCAN": 2.05}, {"member": "Cr", "note": "The host is probably unstable at 0 K.", "r²SCAN": 2.01}, {"member": "Mn", "note": "The host is probably unstable at 0 K. It has no larger supercell.", "r²SCAN": 1.95}, {"member": "Fe", "note": "The host is probably unstable at 0 K.", "r²SCAN": 1.94}, {"member": "Co", "note": "The host is probably unstable at 0 K.", "r²SCAN": 2.06}, {"member": "Ga", "note": "The host is probably unstable at 0 K.", "r²SCAN": 1.97}, {"member": "Ge", "note": "The host is probably unstable at 0 K.", "r²SCAN": 1.89}, {"member": "Sr", "note": "The host is probably unstable at 0 K.", "r²SCAN": 2.31}, {"member": "Y", "note": "The host is probably unstable at 0 K.", "r²SCAN": 2.18}, {"member": "Mo", "note": "The host is probably unstable at 0 K.", "r²SCAN": 1.83}, {"member": "Ru", "note": "The host is probably unstable at 0 K.", "r²SCAN": 1.94}, {"member": "Ag", "note": "The host is probably unstable at 0 K.", "r²SCAN": 2.2}, {"member": "Cd", "note": "The host is probably unstable at 0 K.", "r²SCAN": 2.19}, {"member": "Gd", "note": "The host is probably unstable at 0 K. Its 4f electrons are held in the core.", "r²SCAN": 2.2}, {"member": "Er", "note": "The host is probably unstable at 0 K. Its 4f electrons are held in the core.", "r²SCAN": 2.15}, {"member": "Ta", "note": "The host is probably unstable at 0 K.", "r²SCAN": 1.94}, {"member": "Bi", "note": "The host is probably unstable at 0 K.", "r²SCAN": 2.27}]}]}